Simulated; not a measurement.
{"formula": "Na3SbS4", "space_group": "P-42_1c", "property": "the optical frequencies, with the atoms that move in each", "method": {"name": "lattice dynamics at Γ, starting from the crystal as relaxed in optB88-vdW", "program": "VASP 6.6.1", "run_in": "optB88-vdW", "as_run": ["VASP calculated the vibrations at Γ from displacements in optB88-vdW, for the relaxed crystal."], "in_general": "The harmonic frequencies at the zone centre of the primitive cell are calculated in the ground state's own method and magnetic order, for a metal or an insulator. They leave out the longitudinal shift, anharmonicity and the rest of the zone, so they can't show that a crystal is stable. Against 15 or more crystals' measurements, r²SCAN's and HSE06's highest frequency was typically 2 or 3% off, more if soft. Our DFT code gives the force constants, or VASP the forces on displaced atoms, from which our own scripts take them. The scripts impose the crystal's symmetry and the acoustic sum rule, and find the modes."}, "notes": ["VASP calculated the vibrations at Γ from displacements in optB88-vdW, for the relaxed crystal."], "structure": {"cell": {"a": 7.128, "c": 7.293}, "sites": [["Na", "2a", 0, 0, 0], ["Na", "4d", 0, 0.5, 0.0681], ["Sb", "2b", 0, 0, 0.5], ["S", "8e", 0.1745, 0.2115, 0.3152]], "relaxed_in": "optB88-vdW", "starting_structure": "a measured one from the Crystallography Open Database"}, "values": {"lowest_optical_vibration_at_Γ_in_cm⁻¹": 30, "highest_vibration_at_Γ_without_the_longitudinal_shift_in_cm⁻¹": 368}, "notes_on_the_results": {"notes": ["Optical vibrations at Γ in cm⁻¹, each with the element that has the largest share of its kinetic energy: 30 (×2, 59% Na), 62 (×2, 81% Na), 66 (83% Na), 74 (83% Na), 77 (×2, 51% Sb), 77 (59% Sb), 100 (×2, 59% S), 111 (×2, 77% S), 116 (57% S), 119 (84% S), 128 (×2, 77% Na), 133 (78% Na), 143 (×2, 84% Na), 143 (73% Na), 145 (58% S), 149 (69% Na), 151 (99% S), 153 (×2, 42% Na), 156 (72% S), 170 (90% S), 175 (84% S), 178 (×2, 86% Na), 184 (68% S), 188 (93% S), 192 (×2, 52% S), 203 (×2, 68% S), 335 (100% S), 339 (100% S), 356 (78% S), 357 (×2, 78% S), 367 (73% S), 368 (×2, 72% S). In a polar crystal these are the transverse frequencies.", "Each element's frequency in cm⁻¹, if one of its atoms moved in every primitive cell, all in step, with the other atoms held, as a root mean square over sites and directions: Na 132, Sb 197 and S 221. The root mean square of all the frequencies at Γ, with the three acoustic ones as zero, is 189 cm⁻¹."]}, "run_times": {"this_calculation": ["VASP, optB88-vdW forces in one displaced cell for Γ phonons, 13 runs (16 atoms, 48 k-points): 2.8 to 5.1 min each on 16 vCPUs, summing to 49 min."]}}